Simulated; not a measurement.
{"formula": "Cs2AgFeBr6", "space_group": "Fm-3m", "property": "refractive index and optical absorption", "method": {"name": "r²SCAN+U+rVV10 by independent particles, moved to HSE06's gap, without excitons, local fields, phonons or spin–orbit coupling", "program": "dft", "known_error": "We have no test on magnets, and in our tests on 54 other crystals with direct gaps over 1.2 eV, it missed the refractive index measured below the gap by 3% on average."}, "notes": ["The onsets share the error of HSE06's gap. In our tests on 44 magnetic insulators of 3d metals, HSE06 missed the measured gap, mostly an edge of absorption, by 0.7 eV on average, and was usually too wide.", "The remaining notes are on the crystal's structure and ground state.", "In our tests on five chlorides and bromides, the gap in r²SCAN with a U was up to 1.5 eV too narrow.", "r²SCAN+U+rVV10 can choose the wrong magnetic order, or give one to a crystal that really has none."], "caution": "Some of these results are doubtful; see the notes after them.", "structure": {"cell": {"a": 10.721}, "sites": [["Cs", "8c", 0.25, 0.25, 0.25], ["Ag", "4a", 0, 0, 0], ["Fe", "4b", 0.5, 0.5, 0.5], ["Br", "24e", 0.2604, 0, 0]], "relaxed_in": "r²SCAN+U+rVV10 (U = 2.5 eV on Fe)", "starting_structure": "a calculated one from the Alexandria database"}, "values": {"refractive_index_at_long_wavelengths": 2.24, "electronic_permittivity": 5.03, "refractive_index_at_589_nm": 2.98, "abbe_number": null, "onset_of_direct_absorption_at_1_per_μm_eV": 2.2, "onset_above_band_gap_eV": 0.63, "onset_of_direct_absorption_at_10_per_μm_eV": 2.25, "direct_absorption_at_589_nm_per_μm": 0.38, "efficiency_of_an_ideal_solar_cell_0.5_μm_thick_by_direct_absorption_percent": 14.0}, "ground_state": {"method": "r²SCAN+U+rVV10", "program": "dft", "energy_above_hull_meV_per_atom": 7, "magnetic_order": "antiferromagnetic"}, "notes_on_the_results": {"notes": ["Every transition is moved up by 0.90 eV, which makes the least direct gap 1.65 eV, as in HSE06. The band gap in HSE06 is 1.57 eV, and without phonons nothing is absorbed between the two.", "The transition across r²SCAN+U+rVV10's least direct gap is forbidden or nearly so: its Kane energy 2|p|²/m is under 0.01 eV. The first transition at that point whose mean Kane energy is 1 eV or more lies 0.94 eV higher.", "Direct absorption that is under 1 per μm, but can still matter in a thick piece, begins at the least direct gap of 1.65 eV.", "The polarisations' onsets lie close together: their spread, from where one reaches 1 per μm to where all do, is 0.02 eV.", "Up to 9 eV, the mean ε₂, smoothed by 0.1 eV, has peaks of 9.3 at 2.5 eV and 2.4 at 4.0 eV.", "Light of 589 nm lies above the direct gap, so the index there is the real part of a complex one, which we haven't tested and which can change fast with the wavelength. The mean index doesn't rise from 656 nm to 486, where it is 2.66 and 2.39, so it has no Abbe number.", "Sunlight (AM1.5G) offers 26.7 mA/cm² above the band gap of 1.57 eV, of which a film 500 nm thick on a mirror, with no reflection at its front, absorbs 12.2 by direct transitions. With only the radiative loss of a perfect absorber with that gap, a film's efficiency would be 14.0%. That is as uncertain as the absorption near the edge.", "The shift exceeds the gap that it corrects, so the strength of the absorption near the edge is uncertain. Where that absorption is strong, the index is uncertain too, even at long wavelengths. In a magnet one shift for all transitions is crude, and those within an ion's own shell, which colour many such crystals, are missing. Its magnetic order, with its orbitals, has less symmetry than the given structure, and so adds to any difference between polarisations. Domains, or warmth, would average that part out.", "The order of its spins splits polarisations that the given structure makes alike, so the spread of the onsets is unsure, and the birefringence may owe something to that order.", "The remaining notes are on the crystal's structure and ground state.", "In its magnetic order, a distortion strains the crystal by up to 0.7% and shifts atoms by up to 0.02 Å, which is averaged out in the structure that is given."]}, "run_times": {"this_property": ["HSE06 single point with band energies (20 atoms, 18 k-points, bands at 4 k-points, spin-polarised): 57 s on 16 vCPUs (Intel Xeon).", "r²SCAN+U+rVV10 single point with independent-particle optics (20 atoms, 64 k-points, 213 bands, k·p interpolation between the k-points, spin-polarised): 2.6 min on 16 vCPUs (Intel Xeon).", "r²SCAN+U+rVV10 single point with independent-particle optics (20 atoms, 64 k-points, 1 k-point for the optics, 42 empty bands, spin-polarised): 21 s on 16 vCPUs (AMD EPYC).", "Together these used 63 vCPU-minutes."]}}